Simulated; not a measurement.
{"formula": "Rh3Bi2S2", "space_group": "C2/m", "property": "electric field gradients and quadrupole couplings", "method": {"name": "r²SCAN", "program": "dft", "known_error": "In our tests on 74 crystals, 83 quadrupole couplings of various elements lay typically 10% from the measured ones, and within 25% four times in five, though small ones can be far off."}, "notes": ["The gradients are for atoms at rest. Vzz is the tensor's principal value of largest size. A coupling is the size of eQVzz/h, for the isotope's tabulated quadrupole moment Q (Stone, IAEA, INDC(NDS)-0833, 2021, and for Bi arXiv:2503.19488). A site's number counts its element's sites in the structure's order. The gradients are calculated with harder PAW data than usual, which can change the gradients at elements other than Bi by about a tenth.", "Spin–orbit coupling is left out, which can move the gradients at and beside Bi. In our tests it moved some heavy elements' by next to nothing, and Bi's in Bi₂Se₃ by over half."], "caution": "Some of these results are doubtful; see the notes after them.", "structure": {"cell": {"a": 11.357, "b": 8.442, "c": 7.993, "beta": 132.8}, "sites": [["Rh", "4e", 0.25, 0.25, 0], ["Rh", "4g", 0, 0.2275, 0], ["Rh", "4i", 0.2336, 0, 0.7469], ["Bi", "4i", 0.0037, 0, 0.2514], ["Bi", "4i", 0.4874, 0, 0.2237], ["S", "8j", 0.2259, 0.2689, 0.6918]], "relaxed_in": "r²SCAN", "starting_structure": "a calculated one from the Materials Project"}, "values": {"sites": {"Rh1": {"Vzz_1e21_V_per_m2": -5.04, "asymmetry": 0.56}, "Rh2": {"Vzz_1e21_V_per_m2": -6.93, "asymmetry": 0.14}, "Rh3": {"Vzz_1e21_V_per_m2": 6.94, "asymmetry": 0.11}, "Bi1": {"Vzz_1e21_V_per_m2": -20.0, "asymmetry": 0.22, "Vzz_axis": "along c", "isotope": "209Bi", "quadrupole_coupling_size_MHz": 204, "highest_NQR_line_MHz": 33.9}, "Bi2": {"Vzz_1e21_V_per_m2": -19.1, "asymmetry": 0.91, "Vzz_axis": "at 16° to its shortest bond (to Rh)", "isotope": "209Bi", "quadrupole_coupling_size_MHz": 195, "highest_NQR_line_MHz": 30.2}, "S": {"Vzz_1e21_V_per_m2": -4.79, "asymmetry": 0.85, "isotope": "33S", "quadrupole_coupling_size_MHz": 8.03, "highest_NQR_line_MHz": 4.47}}}, "ground_state": {"method": "r²SCAN", "program": "dft", "energy_above_hull_meV_per_atom": 11, "magnetic_order": "none"}, "notes_on_the_results": {"notes": ["By Löwdin's projections, Bi1's p orbital along the axis of Vzz holds 0.99 electrons, and the two across it 0.94 each on average; Bi2's p orbital along the axis of Vzz holds 0.98 electrons, and the two across it 0.93 each on average. These counts move charge from anions to cations, so they compare only between sites with like neighbours, and to about 0.03 electron. In our tests an imbalance of under 0.2 electron followed the gradient poorly.", "At Rh1, Rh2, Rh3 and S, a coarser mesh of k-points may change the gradient by up to a quarter, or by 0.04 × 10²¹ V/m² where it is small.", "Where the asymmetry is near 1, Vzz's sign and axis say little.", "The remaining notes are on the crystal's structure and ground state.", "Spin–orbit coupling takes the ground state's density of states at the Fermi level from 0.30 to 0.38 per eV per atom."]}, "run_times": {"this_property": ["r²SCAN single point with electric field gradients, 2 runs (14 atoms, 800 eV cutoff): 24 s (7×7×7 k-mesh) and 77 s (9×9×9 k-mesh) on 16 vCPUs (AMD EPYC).", "r²SCAN single point (14 atoms, 7×7×7 k-mesh): 26 s on 16 vCPUs (AMD EPYC).", "Together these used 34 vCPU-minutes."]}}